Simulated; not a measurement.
{"formula": "C10H12Br4N2Pb", "space_group": "C2/m", "property": "surface energy and band edges", "of": {"face": "(1 1 1)", "termination": "Br, with Br at 0.09 Å and 2 H at 0.25 Å beneath it as cut"}, "method": {"name": "r²SCAN+rVV10 on a slab, with HSE06 for the band edges that are marked so", "program": "dft", "known_error": "In our tests on ten faces, ionisation energies were on average 0.4 eV off in HSE06 and 0.8 in r²SCAN, and up to 1.1 and 1.7 too low (MgO), and seven faces' affinities 0.3 and 0.4 eV off on average, and up to 0.9 and 1.2; the surface energy is untested."}, "notes": ["The band edges are the crystal's own, and leave out the face's states in the gap.", "Layers, chains or molecules can stay where the learned potential left them, with forces under the limit, so the outer atoms' moves are unsure.", "The slab is bare and stoichiometric. A learned potential (PET-OMat) chose its cut and starting positions, from which r²SCAN+rVV10 relaxed it, with its middle held. A reconstruction may have been missed."], "caution": "The crystal's structure or ground state is in some doubt; see the notes after the results.", "values": {"surface_energy_J_per_m2": 0.21, "ionisation_energy_eV": 5.94, "electron_affinity_eV": 5.2, "ionisation_energy_hse06_eV": 6.18, "electron_affinity_hse06_eV": 4.93, "gap_at_face_eV": 0.61, "empty_surface_states_below_conduction_bottom_eV": 0.13, "tensile_surface_stress_averaged_over_directions_N_per_m": 0.1, "outer_atoms_move_out_from_slab_middle_A": {"Br": -0.03}}, "structure": {"cell": {"a": 9.33, "b": 27.819, "c": 6.011, "beta": 102.79}, "sites": [["N", "8j", 0.0896, 0.1531, 0.3546], ["H", "8j", 0.0021, 0.0443, 0.26], ["H", "8j", 0.0737, 0.316, 0.3543], ["H", "8j", 0.1644, 0.0457, 0.4781], ["H", "8j", 0.1564, 0.2395, 0.2111], ["H", "8j", 0.1566, 0.153, 0.2351], ["H", "8j", 0.164, 0.0729, 0.2112], ["Pb", "4g", 0, 0.4212, 0], ["C", "8j", 0.0428, 0.282, 0.4172], ["C", "8j", 0.0479, 0.1112, 0.4222], ["C", "8j", 0.0459, 0.1965, 0.4206], ["C", "8j", 0.0886, 0.2398, 0.3362], ["C", "8j", 0.098, 0.0662, 0.3362], ["Br", "4h", 0, 0.4145, 0.5], ["Br", "4i", 0.2668, 0, 0.9093], ["Br", "8j", 0.2346, 0.3444, 0.0455]], "relaxed_in": "r²SCAN+rVV10", "starting_structure": "a measured one from the Crystallography Open Database", "slab": {"atoms": 290, "thickness_A": 22.2, "surface_cell": {"a": 12.17, "b": 14.67, "gamma": 106.2}}}, "ground_state": {"method": "r²SCAN+rVV10", "program": "dft", "energy_above_hull_meV_per_atom": 160, "magnetic_order": "none"}, "notes_on_the_results": {"notes": ["The cut breaks 1.2 Pb–Br (3.01 Å) bonds per nm², besides 4.7 H–Br (2.78 to 2.86 Å) contacts, for the two new faces together.", "The values leave out spin–orbit coupling, which takes the crystal's gap from 0.74 to 0.68 eV, and can move both band edges.", "The remaining notes are on the crystal's structure and ground state.", "Spin–orbit coupling narrows the gap in r²SCAN+rVV10 little, if at all. In our tests on such compounds of Pb, Bi or Po, that gap was typically 20 to 30% narrower than HSE06's, which may itself be too wide."]}, "run_times": {"this_property": ["The learned potential PET-OMat, first guess at the structure, which DFT may not use (58 atoms): 17 s on 4 vCPUs (Intel Xeon).", "The learned potential PET-OMat, screening and relaxations of candidate slabs, 4 runs: from 3.8 min (at most 128 atoms, 1 face) to 17 min (at most 200 atoms, 6 faces) on 16 vCPUs, summing to 38 min.", "r²SCAN+rVV10 relaxation in a fixed cell, 8 runs (cell with vacuum): from 45 s (58 atoms, 12 k-points, 7 steps) to 13 min (290 atoms, 4 k-points, 19 steps) on 16 vCPUs, summing to 29 min.", "r²SCAN+rVV10 single point, 15 runs: from 10 s (58 atoms, 48 k-points) to 4.5 min (290 atoms, 6 k-points, cell with vacuum) on 16 vCPUs, summing to 14 min.", "r²SCAN+rVV10 single point with band energies, 6 runs: from 6 s (58 atoms, 20 k-points, bands at 1 k-point) to 4.5 min (290 atoms, 6 k-points, bands at 14 k-points, cell with vacuum) on 16 vCPUs, summing to 8.6 min.", "HSE06 single point with band energies (58 atoms, 15 k-points, bands at 4 k-points): 48 s on 32 vCPUs (Intel Xeon).", "HSE06 single point, 4 runs (cell with vacuum): from 66 s (58 atoms, 6 k-points) to 14 min (174 atoms, 4 k-points) on 16 vCPUs (Intel Xeon), summing to 21 min.", "Together these used 30 vCPU-hours.", "These runs were for 4 cuts of its faces together."]}}